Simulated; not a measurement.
{"material": "Yb₃Si₅ on ZnTe(001)", "family": "semiconductors under one contact", "design": {"semiconductor": "ZnTe", "face": "(001)", "contact": "Yb3Si5"}, "name": "Yb₃Si₅ on ZnTe(001)", "semiconductor": "ZnTe", "semiconductor_face": "(001)", "contact": "Yb3Si5", "contact_structure": "AlB₂ type with ordered vacancies", "contact_space_group": "P-62m", "spin": "none, so any magnetic order is left out", "terminating_element": null, "segregated_element": null, "method": "Periodic cells of alternating semiconductor and contact, each with two interfaces and its own orientation of the contact, which takes the strain. The learned potential PET-MAD chose each cell's endings and arrangement. Our DFT code then relaxed all but the semiconductor's middle in r²SCAN (PAW, 480 eV). A barrier joins r²SCAN's Fermi level to the bulk's HSE06 band edges through the electrostatic potential in that middle, with spin–orbit coupling in the valence edge. It and the interface energy are means of the cell's two interfaces. The interface energy is against the bulk semiconductor and the strained contact, whose strain energy is r²SCAN's, at the chemical potentials given, which are in the middle of any range that is left free, and against the pure element for any added atoms. What any stress in that crystal adds to their difference is taken out. The comparison with measurements doesn't test that strain energy. The interface energy with no reservoir has each cell at the potentials that favour it least, of those that the two crystals allow. A relaxation has settled once its forces are under 0.12 eV/Å and the next step promises under 0.03 eV, or once they are under 0.35 eV/Å and two steps have gained under 0.03 eV.", "check_against_measurements": {"summary": "The calculated electron barriers were compared with 84 published values, for cleanly laid metals and a few silicides on 16 semiconductors, and their difference between two semiconductors under one contact was 0.42 eV off (root mean square), or 0.38 eV without two partly finished cases. Diamond, SiC, GaN and ZnO were then set aside, as their barriers had been 0.6 to 1.2 eV off in separate checks of changing the contact, and on the other eleven it was 0.30 eV off, against 0.58 eV for predicting none, with barriers that were 0.16 eV too low on average, and nearly 0.4 eV on ZnS, ZnTe and CdTe. The difference between two contacts on one III–V crystal was worse than predicting none, and so was that between two nitrides or other such compounds on Si or Ge. On Ge, counting a later comparison, six of the seven contacts that were calculated under 0.35 eV measure 0.49 to 0.60. The ordered alloys, InAs, GaSb, AlSb, AlP, BP, BAs, BeTe, CdSe, the polar faces of CdS, compound contacts on any of these but Si and Ge, hole barriers, interface energies and the effect of changing the face are unchecked.", "properties": {"electron barrier": {"bar": "missed, with an error in a change of 0.42 eV, against a bar of 0.40 and 1.50 for predicting no change, once two partly finished cases are counted", "least_change_taken_as_resolved": "0.45 eV"}}, "failed": {"a barrier's change between two contacts on one III–V crystal": "an error in a change of 0.22 eV, against a bar of 0.40 and 0.17 for predicting no change", "a barrier's change between two nitrides or other such compounds on Si or Ge": "an error in a change of 0.36 eV, against a bar of 0.40 and 0.26 for predicting no change"}}, "notes": ["every interface is clean and at 0 K; the search lets the outer 3 to 4 Å of each crystal mix, which for a reactive metal can take up most or all of the contact, as that may be only 11 Å thick", "the search is short and can miss the lowest arrangement, and the barriers have no image lowering or band bending", "the k-mesh is shifted to leave out the zone's centre, so states at a band's very edge aren't sampled; a negative barrier means that the Fermi level lies in the band, and its size is rough", "VASP supplied the band edges' small steps from the k-mesh to the true extrema, and the spin–orbit shift"], "caution": "Some of these results are doubtful; see the notes after them.", "electron_barrier_eV": 0.8, "hole_barrier_eV": 1.16, "hse06_band_gap_eV": 1.96, "interface_energy_J_per_m2": 0.49, "interface_energy_with_no_reservoir_J_per_m2": 0.63, "values_are": "means over the cells", "cells_without_a_result": 0, "barrier_standard_error_eV": 0.14, "barrier_standard_error_is": "from the 0.14 eV by which such a contact's cells usually scatter", "chemical_potentials_against_the_elements_eV": {"Zn": -0.57, "Te": -0.57, "Yb": -0.79, "Si": -0.47}, "cells": [{"contact_face": "(10-10)", "contact_strains_percent": [5.0, -2.6], "area_angstrom2": 112.2, "formula": "Si55Te47Yb34Zn45", "electron_barrier_eV": 0.8, "hole_barrier_eV": 1.16, "interface_energy_J_per_m2": 0.49, "rough_electron_barriers_at_the_semiconductors_upper_and_lower_faces_from_the_field_in_its_middle_eV": null, "k_mesh": [4, 2, 1], "largest_force_eV_per_angstrom": 0.079, "relaxation_settled": true, "thickest_mixed_layer_angstrom": 1.8, "contact_atoms": 89, "contact_atoms_over_3.6_angstrom_from_the_semiconductors": 69, "structure_from_the_learned_potential": {"lattice_angstrom": [[8.647, 0.0, 0.0], [0.0, 12.971, 0.0], [-0.056, 3.522, 41.042]], "species": ["Si", "Si", "Si", "Si", "Yb", "Yb", "Si", "Si", "Si", "Si", "Yb", "Si", "Yb", "Si", "Si", "Si", "Si", "Yb", "Si", "Yb", "Si", "Si", "Yb", "Yb", "Zn", "Zn", "Zn", "Yb", "Te", "Te", "Te", "Te", "Te", "Te", "Zn", "Zn", "Zn", "Zn", "Zn", "Zn", "Te", "Te", "Te", "Te", "Te", "Te", "Zn", "Zn", "Zn", "Zn", "Zn", "Zn", "Te", "Te", "Te", "Te", "Te", "Te", "Zn", "Zn", "Zn", "Zn", "Zn", "Zn", "Te", "Te", "Te", "Te", "Te", "Te", "Zn", "Zn", "Zn", "Zn", "Zn", "Zn", "Te", "Te", "Te", "Te", "Te", "Te", "Zn", "Zn", "Zn", "Zn", "Zn", "Zn", "Te", "Te", "Te", "Te", "Te", "Te", "Zn", "Zn", "Zn", "Zn", "Zn", "Zn", "Te", "Te", "Te", "Te", "Te", "Te", "Zn", "Zn", "Zn", "Zn", "Zn", "Zn", "Te", "Te", "Te", "Te", "Si", "Te", "Yb", "Yb", "Yb", "Yb", "Yb", "Si", "Si", "Yb", "Si", "Si", "Si", "Si", "Si", "Si", "Si", "Si", "Yb", "Yb", "Yb", "Si", "Si", "Si", "Si", "Yb", "Yb", "Yb", "Yb", "Si", "Si", "Si", "Si", "Si", "Si", "Si", "Si", "Si", "Si", "Si", "Si", "Yb", "Yb", "Yb", "Yb", "Yb", "Yb", "Yb", "Yb", "Si", "Si", "Si", "Si", "Si", "Si", "Si", "Si", "Yb", "Yb", "Yb", "Yb", "Si", "Si", "Si", "Si"], "cartesian_positions_angstrom": [[8.564, 6.731, -17.058], [4.247, 6.74, -17.046], [4.261, 0.18, -16.791], [8.585, 0.185, -16.791], [2.103, 7.86, -15.136], [6.427, 7.838, -15.039], [4.269, 9.873, -14.737], [8.602, 9.87, -14.739], [4.278, 3.464, -14.829], [8.561, 3.48, -14.841], [2.108, 1.33, -14.809], [4.248, 5.746, -14.94], [6.437, 1.325, -14.787], [8.652, 5.769, -14.929], [4.29, 12.196, -14.604], [8.589, 12.195, -14.604], [4.248, 7.083, -13.053], [2.095, 4.705, -12.952], [8.528, 7.08, -12.997], [6.449, 4.827, -12.896], [8.6, 2.406, -12.788], [4.288, 2.412, -12.775], [2.122, 10.946, -12.659], [6.438, 10.788, -12.613], [2.042, 7.606, -12.132], [6.443, 2.042, -11.603], [2.125, 2.044, -11.594], [4.363, 6.483, -10.183], [6.483, 12.863, -10.124], [6.553, 8.72, -10.085], [2.129, 12.907, -10.091], [2.221, 8.944, -9.938], [2.147, 4.223, -9.835], [6.474, 4.16, -9.818], [4.323, 12.973, -8.596], [8.621, 12.956, -8.511], [8.617, 8.682, -8.454], [4.542, 8.951, -8.398], [-0.008, 4.32, -8.313], [4.305, 4.119, -8.248], [4.321, 2.006, -6.835], [4.33, 6.537, -6.927], [4.325, 10.956, -6.849], [-0.003, 2.107, -6.889], [0.005, 6.528, -6.897], [8.647, 10.831, -6.906], [6.486, 10.809, -5.35], [6.486, 2.162, -5.35], [6.486, 6.486, -5.35], [2.162, 10.809, -5.35], [2.162, 2.162, -5.35], [2.162, 6.486, -5.35], [6.486, 12.971, -3.822], [6.486, 4.324, -3.822], [6.486, 8.647, -3.822], [2.162, 12.971, -3.822], [2.162, 4.324, -3.822], [2.162, 8.647, -3.822], [0.0, 8.647, -2.293], [0.0, 0.0, -2.293], [0.0, 4.324, -2.293], [4.324, 8.647, -2.293], [4.324, 0.0, -2.293], [4.324, 4.324, -2.293], [0.0, 10.809, -0.764], [0.0, 2.162, -0.764], [0.0, 6.486, -0.764], [4.324, 10.809, -0.764], [4.324, 2.162, -0.764], [4.324, 6.486, -0.764], [2.162, 6.486, 0.764], [2.162, 10.809, 0.764], [2.162, 2.162, 0.764], [6.486, 6.486, 0.764], [6.486, 10.809, 0.764], [6.486, 2.162, 0.764], [2.162, 8.647, 2.293], [2.162, 12.971, 2.293], [2.162, 4.324, 2.293], [6.486, 8.647, 2.293], [6.486, 12.971, 2.293], [6.486, 4.324, 2.293], [4.324, 4.324, 3.822], [4.324, 8.647, 3.822], [4.324, 0.0, 3.822], [8.647, 4.324, 3.822], [8.647, 8.647, 3.822], [8.647, 0.0, 3.822], [4.324, 6.486, 5.35], [4.324, 10.809, 5.35], [4.324, 2.162, 5.35], [8.647, 6.486, 5.35], [8.647, 10.809, 5.35], [8.647, 2.162, 5.35], [6.498, 2.188, 6.862], [6.487, 6.458, 6.885], [6.489, 10.804, 6.897], [2.154, 2.218, 6.847], [2.159, 6.4, 6.835], [2.159, 10.828, 6.843], [2.125, 8.606, 8.285], [2.136, 0.042, 8.365], [6.552, 4.306, 8.439], [2.103, 4.313, 8.448], [6.457, 8.63, 8.46], [6.571, 0.032, 8.439], [4.32, 0.107, 9.777], [4.334, 4.288, 9.826], [4.169, 8.567, 9.847], [0.076, 8.577, 9.861], [0.093, 0.286, 10.011], [8.645, 4.249, 10.136], [4.194, 10.867, 11.315], [4.274, 6.372, 11.446], [0.115, 10.752, 11.447], [8.617, 6.549, 11.641], [0.059, 2.24, 11.461], [4.277, 2.208, 11.629], [6.328, 8.838, 12.31], [6.518, 12.96, 12.264], [2.167, 12.932, 12.589], [6.456, 4.451, 13.003], [2.103, 4.719, 13.234], [8.612, 2.018, 13.748], [3.882, 8.201, 14.172], [0.971, 9.353, 14.474], [6.687, 11.303, 14.795], [8.653, 12.748, 14.982], [4.474, 12.302, 15.222], [8.59, 6.261, 15.405], [4.084, 6.3, 15.583], [4.281, 3.979, 15.364], [8.557, 3.866, 15.403], [3.744, 10.081, 15.666], [6.323, 1.676, 15.694], [2.21, 1.703, 15.749], [6.377, 8.342, 15.932], [8.55, 0.506, 17.38], [4.254, 0.521, 17.556], [8.661, 7.075, 17.677], [4.162, 7.07, 17.759], [2.063, 11.458, 17.791], [2.07, 4.93, 17.63], [6.416, 11.433, 17.847], [6.423, 4.979, 17.59], [4.256, 9.335, 17.815], [4.286, 2.88, 17.582], [8.634, 9.369, 17.683], [8.56, 2.82, 17.53], [4.294, 12.602, 19.791], [4.258, 6.021, 19.823], [8.605, 12.607, 19.818], [8.535, 6.009, 19.758], [4.137, 10.328, 19.885], [4.275, 3.75, 19.782], [8.524, 10.305, 19.849], [8.591, 3.729, 19.751], [2.099, 1.691, 19.774], [2.052, 8.137, 19.877], [6.431, 1.693, 19.771], [6.409, 8.16, 19.851], [2.077, 11.413, 21.928], [2.05, 4.868, 21.958], [6.406, 11.416, 21.918], [6.377, 4.874, 21.971], [4.229, 0.558, 21.96], [4.17, 6.97, 21.984], [8.562, 0.555, 21.994], [8.499, 6.957, 21.943], [4.22, 2.83, 22.037], [4.331, 9.236, 21.938], [8.532, 2.829, 22.045], [8.629, 9.231, 21.918], [2.054, 1.647, 24.204], [2.061, 8.098, 24.018], [6.376, 1.652, 24.207], [6.39, 8.103, 24.038], [4.245, 12.542, 24.08], [4.261, 5.971, 24.112], [8.528, 12.533, 24.088], [8.582, 5.977, 24.097]]}, "structure_relaxed_in_r2scan": {"lattice_angstrom": [[8.647, 0.0, 0.0], [0.0, 12.971, 0.0], [-0.059, 3.704, 40.436]], "species": ["Si", "Si", "Si", "Si", "Yb", "Yb", "Si", "Si", "Si", "Si", "Yb", "Si", "Yb", "Si", "Si", "Si", "Si", "Yb", "Si", "Yb", "Si", "Si", "Yb", "Yb", "Zn", "Zn", "Zn", "Yb", "Te", "Te", "Te", "Te", "Te", "Te", "Zn", "Zn", "Zn", "Zn", "Zn", "Zn", "Te", "Te", "Te", "Te", "Te", "Te", "Zn", "Zn", "Zn", "Zn", "Zn", "Zn", "Te", "Te", "Te", "Te", "Te", "Te", "Zn", "Zn", "Zn", "Zn", "Zn", "Zn", "Te", "Te", "Te", "Te", "Te", "Te", "Zn", "Zn", "Zn", "Zn", "Zn", "Zn", "Te", "Te", "Te", "Te", "Te", "Te", "Zn", "Zn", "Zn", "Zn", "Zn", "Zn", "Te", "Te", "Te", "Te", "Te", "Te", "Zn", "Zn", "Zn", "Zn", "Zn", "Zn", "Te", "Te", "Te", "Te", "Te", "Te", "Zn", "Zn", "Zn", "Zn", "Zn", "Zn", "Te", "Te", "Te", "Te", "Si", "Te", "Yb", "Yb", "Yb", "Yb", "Yb", "Si", "Si", "Yb", "Si", "Si", "Si", "Si", "Si", "Si", "Si", "Si", "Yb", "Yb", "Yb", "Si", "Si", "Si", "Si", "Yb", "Yb", "Yb", "Yb", "Si", "Si", "Si", "Si", "Si", "Si", "Si", "Si", "Si", "Si", "Si", "Si", "Yb", "Yb", "Yb", "Yb", "Yb", "Yb", "Yb", "Yb", "Si", "Si", "Si", "Si", "Si", "Si", "Si", "Si", "Yb", "Yb", "Yb", "Yb", "Si", "Si", "Si", "Si"], "cartesian_positions_angstrom": [[8.459, 6.71, -16.839], [4.076, 6.705, -16.87], [4.201, 0.075, -16.565], [8.581, 0.061, -16.525], [2.102, 7.757, -14.963], [6.43, 7.772, -14.819], [4.239, 9.808, -14.384], [8.597, 9.779, -14.331], [4.219, 3.38, -14.758], [8.571, 3.411, -14.731], [2.124, 1.267, -14.716], [4.326, 5.664, -14.841], [6.462, 1.28, -14.703], [8.672, 5.695, -14.792], [4.307, 12.154, -14.341], [8.609, 12.144, -14.312], [4.263, 6.873, -12.934], [2.123, 4.597, -12.997], [8.485, 6.849, -12.825], [6.44, 4.673, -12.95], [8.624, 2.357, -12.714], [4.302, 2.358, -12.727], [2.133, 10.929, -12.57], [6.429, 10.862, -12.553], [2.019, 7.424, -12.018], [6.465, 2.027, -11.561], [2.15, 2.046, -11.547], [4.451, 6.522, -10.169], [6.488, 12.865, -10.076], [6.533, 8.764, -10.068], [2.13, 12.898, -10.057], [2.226, 8.918, -9.919], [2.177, 4.33, -9.892], [6.495, 4.237, -9.864], [4.32, 12.986, -8.59], [8.627, 12.978, -8.496], [8.611, 8.698, -8.46], [4.516, 8.953, -8.391], [0.021, 4.352, -8.368], [4.327, 4.135, -8.315], [4.32, 2.051, -6.845], [4.334, 6.539, -6.93], [4.324, 10.956, -6.831], [0.001, 2.147, -6.891], [0.004, 6.537, -6.889], [8.647, 10.841, -6.884], [6.486, 10.809, -5.35], [6.486, 2.162, -5.35], [6.486, 6.486, -5.35], [2.162, 10.809, -5.35], [2.162, 2.162, -5.35], [2.162, 6.486, -5.35], [6.486, 12.971, -3.822], [6.486, 4.324, -3.822], [6.486, 8.647, -3.822], [2.162, 12.971, -3.822], [2.162, 4.324, -3.822], [2.162, 8.647, -3.822], [0.0, 8.647, -2.293], [0.0, 0.0, -2.293], [0.0, 4.324, -2.293], [4.324, 8.647, -2.293], [4.324, 0.0, -2.293], [4.324, 4.324, -2.293], [0.0, 10.809, -0.764], [0.0, 2.162, -0.764], [0.0, 6.486, -0.764], [4.324, 10.809, -0.764], [4.324, 2.162, -0.764], [4.324, 6.486, -0.764], [2.162, 6.486, 0.764], [2.162, 10.809, 0.764], [2.162, 2.162, 0.764], [6.486, 6.486, 0.764], [6.486, 10.809, 0.764], [6.486, 2.162, 0.764], [2.162, 8.647, 2.293], [2.162, 12.971, 2.293], [2.162, 4.324, 2.293], [6.486, 8.647, 2.293], [6.486, 12.971, 2.293], [6.486, 4.324, 2.293], [4.324, 4.324, 3.822], [4.324, 8.647, 3.822], [4.324, 0.0, 3.822], [8.647, 4.324, 3.822], [8.647, 8.647, 3.822], [8.647, 0.0, 3.822], [4.324, 6.486, 5.35], [4.324, 10.809, 5.35], [4.324, 2.162, 5.35], [8.647, 6.486, 5.35], [8.647, 10.809, 5.35], [8.647, 2.162, 5.35], [6.494, 2.155, 6.882], [6.486, 6.416, 6.914], [6.487, 10.747, 6.902], [2.154, 2.166, 6.891], [2.161, 6.376, 6.881], [2.158, 10.784, 6.889], [2.14, 8.568, 8.38], [2.138, -0.019, 8.424], [6.55, 4.255, 8.455], [2.111, 4.266, 8.478], [6.458, 8.59, 8.483], [6.55, -0.039, 8.41], [4.356, 0.013, 9.849], [4.338, 4.193, 9.889], [4.204, 8.549, 9.965], [0.049, 8.526, 9.947], [0.014, 0.144, 10.044], [8.657, 4.114, 10.19], [4.216, 10.828, 11.469], [4.341, 6.282, 11.526], [0.081, 10.666, 11.583], [8.563, 6.426, 11.639], [-0.044, 2.081, 11.477], [4.31, 2.071, 11.615], [6.306, 8.75, 12.41], [6.516, 12.895, 12.385], [2.078, 12.97, 12.537], [6.475, 4.312, 13.032], [2.159, 5.711, 13.726], [8.478, 1.933, 13.758], [3.915, 8.286, 14.23], [0.895, 9.515, 14.67], [6.71, 11.285, 14.808], [8.658, 12.75, 14.897], [4.543, 12.378, 15.146], [8.473, 6.45, 15.401], [4.422, 6.322, 15.602], [4.272, 3.988, 15.291], [8.651, 3.957, 15.233], [3.608, 10.207, 15.689], [6.381, 1.712, 15.751], [2.155, 1.833, 15.682], [6.328, 8.464, 15.961], [8.587, 0.527, 17.274], [4.165, 0.542, 17.37], [8.495, 7.184, 17.636], [3.999, 7.153, 17.726], [2.053, 11.517, 17.787], [2.055, 5.016, 17.483], [6.361, 11.522, 17.766], [6.459, 5.035, 17.458], [4.367, 9.421, 17.767], [4.316, 2.919, 17.449], [8.639, 9.481, 17.555], [8.589, 2.898, 17.396], [4.326, 12.708, 19.6], [4.601, 6.054, 19.679], [8.556, 12.74, 19.569], [8.785, 6.048, 19.626], [3.964, 10.449, 19.771], [4.01, 3.837, 19.591], [8.425, 10.444, 19.654], [8.425, 3.793, 19.566], [2.03, 1.757, 19.621], [2.039, 8.248, 19.623], [6.358, 1.796, 19.628], [6.474, 8.265, 19.628], [2.02, 11.556, 21.682], [2.034, 4.918, 21.683], [6.395, 11.568, 21.663], [6.405, 4.937, 21.71], [4.1, 0.652, 21.724], [3.869, 7.108, 21.634], [8.517, 0.636, 21.74], [8.279, 7.095, 21.642], [4.337, 2.902, 21.719], [4.631, 9.291, 21.654], [8.569, 2.901, 21.742], [8.852, 9.321, 21.628], [2.062, 1.734, 23.944], [2.045, 8.197, 23.693], [6.377, 1.763, 23.936], [6.419, 8.213, 23.729], [4.318, 12.674, 23.828], [4.415, 6.046, 23.628], [8.547, 12.69, 23.866], [8.672, 6.038, 23.66]]}}], "notes_on_the_results": {"why_null": "Values of rough_electron_barriers_at_the_semiconductors_upper_and_lower_faces_from_the_field_in_its_middle_eV that aren't known to be sound are left out.", "notes": ["in the cell part of the thin contact has sheared or left its crystal's sites, and the interface energy includes what that gained", "in its cell the two crystals have mixed, so the interface isn't abrupt: the barrier there is that of the mixed layer found, and not of the contact's own crystal and face, and the interface energy includes the heat of that reaction, as far as this thin cell and short search let it go", "the search could add or remove atoms at the chemical potentials given, as if from a reservoir, and the interface energy includes what that gained; had the two crystals been their only source, with pure elements left over, the same cells would give 0.63 J/m², or less if those elements reacted in turn", "the learned potential has this contact's own cell up to 6% from r²SCAN's, so its choice of cells is less sure", "the calculated gap is 0.2 to 0.4 eV narrower than the measured one"]}, "run_times": ["structure search with the learned potential PET-MAD (181 atoms): 663 s on 16 vCPUs (AMD EPYC).", "r²SCAN relaxation in our DFT code (181 atoms): 2,700 s on 60 vCPUs (AMD EPYC).", "r²SCAN single point in our DFT code (181 atoms): 2,649 s on 60 vCPUs (Intel Xeon).", "r²SCAN relaxation of the bulk contact, strained and unstrained, in our DFT code (8 atoms): 112 s on 4 vCPUs (AMD EPYC)."]}